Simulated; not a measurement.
{"material": "amorphous Sr₀.₈Si₀.₂O₁.₂ on 4H-SiC", "family": "amorphous insulators on GaN and silicon carbide", "design": {"channel": "4H-SiC", "host": "Sr", "guest": "Si", "share": 0.2, "nitrogen": 0}, "what": "one periodic stack of amorphous Sr₀.₈Si₀.₂O₁.₂ and 4H-SiC(0001), with two interfaces", "formula": "Sr36C120H24O66Si129", "method": "Quenched from the melt with the learned potential PET-MAD, and partly relaxed in r²SCAN with the channel's inner planes held. The barriers use this stack's line-up, HSE06 edges for the channel, and dielectric-dependent PBE0 edges for the vibrating glass. The channel is two mirrored halves, whose backs are capped with hydrogen and face each other across a gap.", "check_against_measurements": {"summary": "Barriers for holes were compared with 18 photoemission values from three groups, mostly of simple oxides on GaN. A change of insulator within one group's values was 0.63 eV off, against 1.03 eV for predicting no change, but among the metal oxides alone it was hardly better than predicting no change. Barriers for electrons failed the same check (1.6 eV off, no better than no change), and oxynitrides, the interface's own dipole and the other properties are unchecked.", "properties": {"barrier for holes": {"bar": "missed, with an error in a change of 0.63 eV, where 0.5 was allowed and predicting no change gives 1.03", "least_change_taken_as_resolved": "0.65 eV"}}, "failed": {"barrier for electrons": "an error in a change of 1.63 eV, against a bar of 0.50 and 1.60 for predicting no change"}}, "known_limit": "Against 12 measured cases on GaN and SiC, ten of this method's conduction edges were within about 0.8 eV, as often high as low. MgO's was about 3 eV too low, and that of an oxide of Al and Ti 1.5 eV too high. So a change in the barrier for electrons between insulators was no better than predicting none.", "caveats": ["By our own rule, a cell is partly crystallised if its cations' strongest Bragg peak is over half a perfect crystal's. Glassy ones have 0.15 to 0.4 of it, and some lie between.", "The hybrid's gaps of these glasses can miss those of real films by about 2 eV either way. Silica's is 9.9 eV against a measured 8.9 (Afanas'ev and Stesmans, 2000), and MgO's barriers on GaN are 2.3 eV for holes and 0.1 for electrons, against a measured 1.2 and 2.8 (Supardan and colleagues, 2019)."], "quench_ps": 13.8, "partly_crystallised": false, "strongest_bragg_peak_of_the_cations": 0.233, "barriers_ev": {"electrons": -0.397, "holes": 2.348}, "r2scan_gap_at_one_k_point_ev": 1.052, "largest_force_left_ev_angstrom": 0.107, "structure_from_learned_potential": {"lattice_angstrom": [[9.228, 5.328, 0.0], [-9.228, 5.328, 0.0], [0.0, 0.0, 48.645]], "sites_fractional": [["Si", 0.9955, 0.5049, 0.5644], ["Si", 0.166, 0.8278, 0.565], ["Si", 0.0036, 0.0003, 0.5642], ["Si", 0.1689, 0.3304, 0.5652], ["Si", 0.3244, 0.6575, 0.5641], ["Si", 0.3356, 0.1668, 0.565], ["Si", 0.5039, 0.5033, 0.5645], ["Si", 0.6702, 0.8363, 0.5648], ["Si", 0.4959, 0.995, 0.5657], ["Si", 0.662, 0.3351, 0.5638], ["Si", 0.8345, 0.6692, 0.5524], ["Si", 0.8347, 0.1731, 0.5662], ["C", 0.1636, 0.6647, 0.5501], ["C", 0.3319, 0.9978, 0.5516], ["C", 0.1681, 0.1654, 0.5509], ["C", 0.3346, 0.4972, 0.551], ["C", 0.4984, 0.8292, 0.552], ["C", 0.4983, 0.3348, 0.5505], ["C", 0.6671, 0.6699, 0.5498], ["C", 0.8358, 0.0041, 0.5519], ["C", 0.6648, 0.1666, 0.5521], ["C", 0.8297, 0.4989, 0.5491], ["C", 0.0031, 0.8348, 0.5497], ["C", 0.0017, 0.3372, 0.5522], ["Si", 0.1667, 0.6663, 0.5119], ["Si", 0.3335, 0.9996, 0.5126], ["Si", 0.1671, 0.167, 0.5122], ["Si", 0.333, 0.4987, 0.5122], ["Si", 0.4995, 0.833, 0.5126], ["Si", 0.4986, 0.3328, 0.512], ["Si", 0.665, 0.6671, 0.5106], ["Si", 0.8337, 0.0018, 0.5126], ["Si", 0.6658, 0.166, 0.5127], ["Si", 0.8328, 0.4983, 0.5103], ["Si", 0.0023, 0.8351, 0.5106], ["Si", 0.0008, 0.334, 0.5127], ["C", 0.1667, 0.5, 0.4988], ["C", 0.3333, 0.8333, 0.4988], ["C", 0.1667, 1.0, 0.4988], ["C", 0.3333, 0.3333, 0.4988], ["C", 0.5, 0.6667, 0.4988], ["C", 0.5, 0.1667, 0.4988], ["C", 0.6667, 0.5, 0.4988], ["C", 0.8333, 0.8333, 0.4988], ["C", 0.6667, 1.0, 0.4988], ["C", 0.8333, 0.3333, 0.4988], ["C", 0.0, 0.6667, 0.4988], ["C", 0.0, 0.1667, 0.4988], ["Si", 0.1667, 0.5, 0.4598], ["Si", 0.3333, 0.8333, 0.4598], ["Si", 0.1667, 1.0, 0.4598], ["Si", 0.3333, 0.3333, 0.4598], ["Si", 0.5, 0.6667, 0.4598], ["Si", 0.5, 0.1667, 0.4598], ["Si", 0.6667, 0.5, 0.4598], ["Si", 0.8333, 0.8333, 0.4598], ["Si", 0.6667, 1.0, 0.4598], ["Si", 0.8333, 0.3333, 0.4598], ["Si", 0.0, 0.6667, 0.4598], ["Si", 0.0, 0.1667, 0.4598], ["C", 0.1667, 0.6667, 0.4469], ["C", 0.3333, 0.0, 0.4469], ["C", 0.1667, 0.1667, 0.4469], ["C", 0.3333, 0.5, 0.4469], ["C", 0.5, 0.8333, 0.4469], ["C", 0.5, 0.3333, 0.4469], ["C", 0.6667, 0.6667, 0.4469], ["C", 0.8333, 0.0, 0.4469], ["C", 0.6667, 0.1667, 0.4469], ["C", 0.8333, 0.5, 0.4469], ["C", 0.0, 0.8333, 0.4469], ["C", 0.0, 0.3333, 0.4469], ["Si", 0.1667, 0.6667, 0.4081], ["Si", 0.3333, 0.0, 0.4081], ["Si", 0.1667, 0.1667, 0.4081], ["Si", 0.3333, 0.5, 0.4081], ["Si", 0.5, 0.8333, 0.4081], ["Si", 0.5, 0.3333, 0.4081], ["Si", 0.6667, 0.6667, 0.4081], ["Si", 0.8333, 0.0, 0.4081], ["Si", 0.6667, 0.1667, 0.4081], ["Si", 0.8333, 0.5, 0.4081], ["Si", 0.0, 0.8333, 0.4081], ["Si", 0.0, 0.3333, 0.4081], ["C", 1.0, 0.5, 0.3952], ["C", 0.1667, 0.8333, 0.3952], ["C", 0.0, 0.0, 0.3952], ["C", 0.1667, 0.3333, 0.3952], ["C", 0.3333, 0.6667, 0.3952], ["C", 0.3333, 0.1667, 0.3952], ["C", 0.5, 0.5, 0.3952], ["C", 0.6667, 0.8333, 0.3952], ["C", 0.5, 1.0, 0.3952], ["C", 0.6667, 0.3333, 0.3952], ["C", 0.8333, 0.6667, 0.3952], ["C", 0.8333, 0.1667, 0.3952], ["Si", 1.0, 0.5, 0.3563], ["Si", 0.1667, 0.8333, 0.3563], ["Si", 0.0, 0.0, 0.3563], ["Si", 0.1667, 0.3333, 0.3563], ["Si", 0.3333, 0.6667, 0.3563], ["Si", 0.3333, 0.1667, 0.3563], ["Si", 0.5, 0.5, 0.3563], ["Si", 0.6667, 0.8333, 0.3563], ["Si", 0.5, 1.0, 0.3563], ["Si", 0.6667, 0.3333, 0.3563], ["Si", 0.8333, 0.6667, 0.3563], ["Si", 0.8333, 0.1667, 0.3563], ["C", 0.1667, 0.6667, 0.3433], ["C", 0.3333, 0.0, 0.3433], ["C", 0.1667, 0.1667, 0.3433], ["C", 0.3333, 0.5, 0.3433], ["C", 0.5, 0.8333, 0.3433], ["C", 0.5, 0.3333, 0.3433], ["C", 0.6667, 0.6667, 0.3433], ["C", 0.8333, 0.0, 0.3433], ["C", 0.6667, 0.1667, 0.3433], ["C", 0.8333, 0.5, 0.3433], ["C", 0.0, 0.8333, 0.3433], ["C", 0.0, 0.3333, 0.3433], ["H", 0.1667, 0.6667, 0.3214], ["H", 0.3333, 0.0, 0.3214], ["H", 0.1667, 0.1667, 0.3214], ["H", 0.3333, 0.5, 0.3214], ["H", 0.5, 0.8333, 0.3214], ["H", 0.5, 0.3333, 0.3214], ["H", 0.6667, 0.6667, 0.3214], ["H", 0.8333, 0.0, 0.3214], ["H", 0.6667, 0.1667, 0.3214], ["H", 0.8333, 0.5, 0.3214], ["H", 0.0, 0.8333, 0.3214], ["H", 0.0, 0.3333, 0.3214], ["Si", 0.9957, 0.5065, 0.0013], ["Si", 0.1608, 0.8331, 0.0014], ["Si", 0.0044, 0.0068, 0.9983], ["Si", 0.1674, 0.3407, 0.9992], ["Si", 0.3271, 0.668, 0.9988], ["Si", 0.3356, 0.1709, 0.9981], ["Si", 0.498, 0.5032, 0.9982], ["Si", 0.6667, 0.8378, 0.999], ["Si", 0.4983, 0.9994, 0.9984], ["Si", 0.666, 0.3387, 0.9994], ["Si", 0.83, 0.6708, 0.0011], ["Si", 0.8325, 0.1692, 0.0079], ["C", 0.1632, 0.6682, 0.0138], ["C", 0.3314, 0.0007, 0.0119], ["C", 0.1684, 0.1723, 0.012], ["C", 0.3327, 0.5043, 0.0126], ["C", 0.4981, 0.8343, 0.0122], ["C", 0.4995, 0.3366, 0.0124], ["C", 0.6647, 0.6702, 0.0125], ["C", 0.8354, 0.0031, 0.0129], ["C", 0.6644, 0.1685, 0.0129], ["C", 0.8306, 0.5039, 0.0138], ["C", 0.9973, 0.8379, 0.0134], ["C", 0.9987, 0.3392, 0.013], ["Si", 0.1665, 0.6672, 0.0521], ["Si", 0.3329, 1.0, 0.0512], ["Si", 0.1679, 0.1678, 0.051], ["Si", 0.334, 0.5007, 0.0512], ["Si", 0.4991, 0.8328, 0.0511], ["Si", 0.4995, 0.3342, 0.0511], ["Si", 0.6656, 0.6667, 0.0514], ["Si", 0.8338, 0.9994, 0.0523], ["Si", 0.6652, 0.1666, 0.0524], ["Si", 0.8326, 0.501, 0.0521], ["Si", 0.9998, 0.8345, 0.0519], ["Si", 0.0008, 0.3352, 0.0526], ["C", 0.1667, 0.5, 0.0646], ["C", 0.3333, 0.8333, 0.0646], ["C", 0.1667, 1.0, 0.0646], ["C", 0.3333, 0.3333, 0.0646], ["C", 0.5, 0.6667, 0.0646], ["C", 0.5, 0.1667, 0.0646], ["C", 0.6667, 0.5, 0.0646], ["C", 0.8333, 0.8333, 0.0646], ["C", 0.6667, 1.0, 0.0646], ["C", 0.8333, 0.3333, 0.0646], ["C", 0.0, 0.6667, 0.0646], ["C", 0.0, 0.1667, 0.0646], ["Si", 0.1667, 0.5, 0.1035], ["Si", 0.3333, 0.8333, 0.1035], ["Si", 0.1667, 1.0, 0.1035], ["Si", 0.3333, 0.3333, 0.1035], ["Si", 0.5, 0.6667, 0.1035], ["Si", 0.5, 0.1667, 0.1035], ["Si", 0.6667, 0.5, 0.1035], ["Si", 0.8333, 0.8333, 0.1035], ["Si", 0.6667, 1.0, 0.1035], ["Si", 0.8333, 0.3333, 0.1035], ["Si", 0.0, 0.6667, 0.1035], ["Si", 0.0, 0.1667, 0.1035], ["C", 0.1667, 0.6667, 0.1165], ["C", 0.3333, 0.0, 0.1165], ["C", 0.1667, 0.1667, 0.1165], ["C", 0.3333, 0.5, 0.1165], ["C", 0.5, 0.8333, 0.1165], ["C", 0.5, 0.3333, 0.1165], ["C", 0.6667, 0.6667, 0.1165], ["C", 0.8333, 0.0, 0.1165], ["C", 0.6667, 0.1667, 0.1165], ["C", 0.8333, 0.5, 0.1165], ["C", 0.0, 0.8333, 0.1165], ["C", 0.0, 0.3333, 0.1165], ["Si", 0.1667, 0.6667, 0.1553], ["Si", 0.3333, 0.0, 0.1553], ["Si", 0.1667, 0.1667, 0.1553], ["Si", 0.3333, 0.5, 0.1553], ["Si", 0.5, 0.8333, 0.1553], ["Si", 0.5, 0.3333, 0.1553], ["Si", 0.6667, 0.6667, 0.1553], ["Si", 0.8333, 0.0, 0.1553], ["Si", 0.6667, 0.1667, 0.1553], ["Si", 0.8333, 0.5, 0.1553], ["Si", 0.0, 0.8333, 0.1553], ["Si", 0.0, 0.3333, 0.1553], ["C", 1.0, 0.5, 0.1681], ["C", 0.1667, 0.8333, 0.1681], ["C", 0.0, 0.0, 0.1681], ["C", 0.1667, 0.3333, 0.1681], ["C", 0.3333, 0.6667, 0.1681], ["C", 0.3333, 0.1667, 0.1681], ["C", 0.5, 0.5, 0.1681], ["C", 0.6667, 0.8333, 0.1681], ["C", 0.5, 1.0, 0.1681], ["C", 0.6667, 0.3333, 0.1681], ["C", 0.8333, 0.6667, 0.1681], ["C", 0.8333, 0.1667, 0.1681], ["Si", 1.0, 0.5, 0.207], ["Si", 0.1667, 0.8333, 0.207], ["Si", 0.0, 0.0, 0.207], ["Si", 0.1667, 0.3333, 0.207], ["Si", 0.3333, 0.6667, 0.207], ["Si", 0.3333, 0.1667, 0.207], ["Si", 0.5, 0.5, 0.207], ["Si", 0.6667, 0.8333, 0.207], ["Si", 0.5, 1.0, 0.207], ["Si", 0.6667, 0.3333, 0.207], ["Si", 0.8333, 0.6667, 0.207], ["Si", 0.8333, 0.1667, 0.207], ["C", 0.1667, 0.6667, 0.22], ["C", 0.3333, 0.0, 0.22], ["C", 0.1667, 0.1667, 0.22], ["C", 0.3333, 0.5, 0.22], ["C", 0.5, 0.8333, 0.22], ["C", 0.5, 0.3333, 0.22], ["C", 0.6667, 0.6667, 0.22], ["C", 0.8333, 0.0, 0.22], ["C", 0.6667, 0.1667, 0.22], ["C", 0.8333, 0.5, 0.22], ["C", 0.0, 0.8333, 0.22], ["C", 0.0, 0.3333, 0.22], ["H", 0.1667, 0.6667, 0.242], ["H", 0.3333, 0.0, 0.242], ["H", 0.1667, 0.1667, 0.242], ["H", 0.3333, 0.5, 0.242], ["H", 0.5, 0.8333, 0.242], ["H", 0.5, 0.3333, 0.242], ["H", 0.6667, 0.6667, 0.242], ["H", 0.8333, 0.0, 0.242], ["H", 0.6667, 0.1667, 0.242], ["H", 0.8333, 0.5, 0.242], ["H", 0.0, 0.8333, 0.242], ["H", 0.0, 0.3333, 0.242], ["Sr", 0.639, 0.1839, 0.6266], ["Sr", 0.558, 0.2845, 0.8615], ["O", 0.7382, 0.5087, 0.8301], ["O", 0.0687, 0.436, 0.6778], ["Sr", 0.2064, 0.2245, 0.8663], ["Sr", 0.1484, 0.8802, 0.7381], ["O", 0.6577, 0.9779, 0.662], ["O", 0.1312, 0.8088, 0.9674], ["Sr", 0.1941, 0.5406, 0.823], ["Sr", 0.3617, 0.1602, 0.7863], ["O", 0.7526, 0.268, 0.8322], ["O", 0.2625, 0.7012, 0.6937], ["Sr", 0.4783, 0.7828, 0.6247], ["O", 0.0569, 0.1029, 0.6654], ["Si", 0.892, 0.916, 0.8503], ["O", 0.0688, 0.9742, 0.7755], ["O", 0.5881, 0.8905, 0.7251], ["Si", 0.5016, 0.8739, 0.8868], ["Sr", 0.2712, 0.9429, 0.8581], ["O", 0.8826, 0.8098, 0.6591], ["O", 0.4847, 0.2072, 0.6677], ["O", 0.3143, 0.1406, 0.9002], ["O", 0.3358, 0.1698, 0.8346], ["Sr", 0.0991, 0.4548, 0.6243], ["O", 0.6304, 0.6478, 0.7652], ["O", 0.433, 0.7434, 0.8018], ["Sr", 0.6606, 0.0046, 0.8155], ["O", 0.9945, 0.6693, 0.9214], ["O", 0.1295, 0.9184, 0.6875], ["O", 0.6833, 0.8528, 0.9663], ["O", 0.8373, 0.1839, 0.5999], ["Sr", 0.796, 0.5912, 0.6163], ["O", 0.6979, 0.2612, 0.7041], ["Sr", 0.732, 0.1842, 0.9407], ["O", 0.8964, 0.9408, 0.7063], ["O", 0.5005, 0.5099, 0.9651], ["Sr", 0.4507, 0.968, 0.6932], ["O", 0.4505, 0.993, 0.7903], ["O", 0.9474, 0.6225, 0.7333], ["O", 0.533, 0.5278, 0.5975], ["Sr", 0.1176, 0.4825, 0.9288], ["O", 0.2801, 0.4705, 0.7129], ["Si", 0.436, 0.5445, 0.8803], ["O", 0.7092, 0.3145, 0.9013], ["Sr", 0.6418, 0.766, 0.6871], ["O", 0.5095, 0.0097, 0.9656], ["Sr", 0.8052, 0.1728, 0.8765], ["Sr", 0.8665, 0.1673, 0.6895], ["Sr", 0.318, 0.9634, 0.9341], ["O", 0.5854, 0.4413, 0.6989], ["O", 0.151, 0.3541, 0.9669], ["O", 0.3458, 0.173, 0.5985], ["Sr", 0.4903, 0.6963, 0.9378], ["O", 0.8446, 0.6706, 0.9668], ["O", 0.6233, 0.9582, 0.9106], ["Si", 0.7731, 0.3979, 0.8112], ["O", 0.5037, 0.7207, 0.8817], ["O", 0.9603, 0.2085, 0.9159], ["Sr", 0.8013, 0.8977, 0.7529], ["O", 0.1495, 0.8131, 0.5977], ["O", 0.3575, 0.4856, 0.8507], ["O", 0.568, 0.511, 0.8855], ["O", 0.967, 0.5166, 0.5967], ["O", 0.3825, 0.114, 0.7348], ["Sr", 0.8331, 0.6286, 0.8797], ["Sr", 0.9891, 0.6231, 0.6857], ["O", 0.196, 0.416, 0.7842], ["Sr", 0.3219, 0.2487, 0.7028], ["O", 0.3381, 0.8212, 0.8973], ["O", 0.6806, 0.8296, 0.598], ["O", 0.3408, 0.1704, 0.9649], ["Sr", 0.6166, 0.1168, 0.7505], ["O", 0.0128, 0.9838, 0.5969], ["Si", 0.2427, 0.5407, 0.6862], ["O", 0.542, 0.9811, 0.8605], ["Si", 0.635, 0.3385, 0.6823], ["O", 0.2973, 0.632, 0.5968], ["Si", 0.3377, 0.8211, 0.7936], ["O", 0.8143, 0.1064, 0.774], ["O", 0.9888, 0.5253, 0.9671], ["Sr", 0.8617, 0.011, 0.626], ["O", 0.2202, 0.7858, 0.8183], ["Sr", 0.4137, 0.6505, 0.7498], ["O", 0.0068, 0.0098, 0.9653], ["O", 0.9413, 0.4963, 0.8005], ["Si", 0.993, 0.942, 0.6798], ["Sr", 0.8423, 0.9418, 0.9271], ["O", 0.1746, 0.3215, 0.5986], ["O", 0.4906, 0.9839, 0.5992], ["Sr", 0.3748, 0.3654, 0.6274], ["Sr", 0.1791, 0.2067, 0.9356], ["O", 0.7806, 0.8414, 0.8242], ["Sr", 0.0365, 0.1653, 0.7952], ["O", 0.3482, 0.557, 0.6598], ["O", 0.6666, 0.3587, 0.5965], ["Sr", 0.189, 0.9864, 0.6273], ["O", 0.6582, 0.334, 0.7851], ["O", 0.6771, 0.3392, 0.9668], ["O", 0.3067, 0.6677, 0.9659], ["O", 0.8228, 0.8598, 0.8806], ["Sr", 0.0492, 0.4891, 0.7564], ["Sr", 0.9791, 0.7549, 0.8039], ["Sr", 0.6978, 0.4911, 0.7441], ["O", 0.319, 0.4674, 0.9054], ["O", 0.0146, 0.8641, 0.849], ["O", 0.7593, 0.4315, 0.6592], ["Sr", 0.5368, 0.3625, 0.9308], ["Si", 0.9848, 0.6687, 0.9538], ["O", 0.9575, 0.0932, 0.8466], ["Sr", 0.571, 0.6085, 0.8135], ["O", 0.245, 0.7447, 0.7657]]}, "structure_after_r2scan": {"lattice_angstrom": [[9.228, 5.328, 0.0], [-9.228, 5.328, 0.0], [0.0, 0.0, 48.645]], "sites_fractional": [["Si", 0.996, 0.5001, 0.5636], ["Si", 0.1615, 0.8229, 0.5643], ["Si", 0.0046, 0.9988, 0.5633], ["Si", 0.169, 0.329, 0.5645], ["Si", 0.3254, 0.6573, 0.5638], ["Si", 0.3346, 0.1651, 0.5643], ["Si", 0.5031, 0.5024, 0.5641], ["Si", 0.6716, 0.8351, 0.5642], ["Si", 0.4944, 0.9927, 0.5658], ["Si", 0.661, 0.3337, 0.5639], ["Si", 0.8334, 0.6678, 0.5527], ["Si", 0.8351, 0.1693, 0.5656], ["C", 0.1636, 0.6622, 0.5499], ["C", 0.33, 0.9949, 0.5517], ["C", 0.1683, 0.1646, 0.5504], ["C", 0.3341, 0.4968, 0.5507], ["C", 0.4988, 0.8286, 0.552], ["C", 0.498, 0.3334, 0.5504], ["C", 0.6665, 0.6681, 0.5495], ["C", 0.8364, 0.0024, 0.5514], ["C", 0.6642, 0.1649, 0.5525], ["C", 0.8297, 0.4979, 0.5494], ["C", 0.0017, 0.8327, 0.5491], ["C", 0.0012, 0.3339, 0.5517], ["Si", 0.1667, 0.6659, 0.5117], ["Si", 0.333, 0.9987, 0.5126], ["Si", 0.1671, 0.1669, 0.512], ["Si", 0.333, 0.4986, 0.5121], ["Si", 0.4997, 0.8329, 0.5126], ["Si", 0.4985, 0.3326, 0.512], ["Si", 0.6651, 0.6668, 0.5104], ["Si", 0.834, 0.0015, 0.5123], ["Si", 0.6654, 0.1656, 0.5128], ["Si", 0.8327, 0.4986, 0.5104], ["Si", 0.0016, 0.8345, 0.5103], ["Si", 0.001, 0.3335, 0.5125], ["C", 0.1667, 0.5, 0.4988], ["C", 0.3333, 0.8333, 0.4988], ["C", 0.1667, 1.0, 0.4988], ["C", 0.3333, 0.3333, 0.4988], ["C", 0.5, 0.6667, 0.4988], ["C", 0.5, 0.1667, 0.4988], ["C", 0.6667, 0.5, 0.4988], ["C", 0.8333, 0.8333, 0.4988], ["C", 0.6667, 1.0, 0.4988], ["C", 0.8333, 0.3333, 0.4988], ["C", 0.0, 0.6667, 0.4988], ["C", 0.0, 0.1667, 0.4988], ["Si", 0.1667, 0.5, 0.4598], ["Si", 0.3333, 0.8333, 0.4598], ["Si", 0.1667, 1.0, 0.4598], ["Si", 0.3333, 0.3333, 0.4598], ["Si", 0.5, 0.6667, 0.4598], ["Si", 0.5, 0.1667, 0.4598], ["Si", 0.6667, 0.5, 0.4598], ["Si", 0.8333, 0.8333, 0.4598], ["Si", 0.6667, 1.0, 0.4598], ["Si", 0.8333, 0.3333, 0.4598], ["Si", 0.0, 0.6667, 0.4598], ["Si", 0.0, 0.1667, 0.4598], ["C", 0.1667, 0.6667, 0.4469], ["C", 0.3333, 0.0, 0.4469], ["C", 0.1667, 0.1667, 0.4469], ["C", 0.3333, 0.5, 0.4469], ["C", 0.5, 0.8333, 0.4469], ["C", 0.5, 0.3333, 0.4469], ["C", 0.6667, 0.6667, 0.4469], ["C", 0.8333, 0.0, 0.4469], ["C", 0.6667, 0.1667, 0.4469], ["C", 0.8333, 0.5, 0.4469], ["C", 0.0, 0.8333, 0.4469], ["C", 0.0, 0.3333, 0.4469], ["Si", 0.1667, 0.6667, 0.4081], ["Si", 0.3333, 0.0, 0.4081], ["Si", 0.1667, 0.1667, 0.4081], ["Si", 0.3333, 0.5, 0.4081], ["Si", 0.5, 0.8333, 0.4081], ["Si", 0.5, 0.3333, 0.4081], ["Si", 0.6667, 0.6667, 0.4081], ["Si", 0.8333, 0.0, 0.4081], ["Si", 0.6667, 0.1667, 0.4081], ["Si", 0.8333, 0.5, 0.4081], ["Si", 0.0, 0.8333, 0.4081], ["Si", 0.0, 0.3333, 0.4081], ["C", 1.0, 0.5, 0.3952], ["C", 0.1667, 0.8333, 0.3952], ["C", 0.0, 0.0, 0.3952], ["C", 0.1667, 0.3333, 0.3952], ["C", 0.3333, 0.6667, 0.3952], ["C", 0.3333, 0.1667, 0.3952], ["C", 0.5, 0.5, 0.3952], ["C", 0.6667, 0.8333, 0.3952], ["C", 0.5, 1.0, 0.3952], ["C", 0.6667, 0.3333, 0.3952], ["C", 0.8333, 0.6667, 0.3952], ["C", 0.8333, 0.1667, 0.3952], ["Si", 1.0, 0.5, 0.3563], ["Si", 0.1667, 0.8333, 0.3563], ["Si", 0.0, 0.0, 0.3563], ["Si", 0.1667, 0.3333, 0.3563], ["Si", 0.3333, 0.6667, 0.3563], ["Si", 0.3333, 0.1667, 0.3563], ["Si", 0.5, 0.5, 0.3563], ["Si", 0.6667, 0.8333, 0.3563], ["Si", 0.5, 1.0, 0.3563], ["Si", 0.6667, 0.3333, 0.3563], ["Si", 0.8333, 0.6667, 0.3563], ["Si", 0.8333, 0.1667, 0.3563], ["C", 0.1667, 0.6667, 0.3433], ["C", 0.3333, 0.0, 0.3433], ["C", 0.1667, 0.1667, 0.3433], ["C", 0.3333, 0.5, 0.3433], ["C", 0.5, 0.8333, 0.3433], ["C", 0.5, 0.3333, 0.3433], ["C", 0.6667, 0.6667, 0.3433], ["C", 0.8333, 0.0, 0.3433], ["C", 0.6667, 0.1667, 0.3433], ["C", 0.8333, 0.5, 0.3433], ["C", 0.0, 0.8333, 0.3433], ["C", 0.0, 0.3333, 0.3433], ["H", 0.1667, 0.6667, 0.3214], ["H", 0.3333, 0.0, 0.3214], ["H", 0.1667, 0.1667, 0.3214], ["H", 0.3333, 0.5, 0.3214], ["H", 0.5, 0.8333, 0.3214], ["H", 0.5, 0.3333, 0.3214], ["H", 0.6667, 0.6667, 0.3214], ["H", 0.8333, 0.0, 0.3214], ["H", 0.6667, 0.1667, 0.3214], ["H", 0.8333, 0.5, 0.3214], ["H", 0.0, 0.8333, 0.3214], ["H", 0.0, 0.3333, 0.3214], ["Si", 0.9977, 0.5034, 0.0016], ["Si", 0.1625, 0.8308, 0.0015], ["Si", 0.006, 0.0041, 0.9986], ["Si", 0.1686, 0.3374, 0.9992], ["Si", 0.3289, 0.6662, 0.9987], ["Si", 0.3377, 0.1675, 0.998], ["Si", 0.4998, 0.4996, 0.9981], ["Si", 0.6681, 0.8349, 0.999], ["Si", 0.5015, 0.9976, 0.9983], ["Si", 0.6689, 0.3356, 0.999], ["Si", 0.8323, 0.6682, 0.0005], ["Si", 0.8337, 0.1665, 0.0086], ["C", 0.1651, 0.6663, 0.0138], ["C", 0.3333, 0.9981, 0.0116], ["C", 0.1704, 0.1702, 0.0119], ["C", 0.3342, 0.5021, 0.0123], ["C", 0.4998, 0.8322, 0.0121], ["C", 0.5018, 0.3339, 0.0121], ["C", 0.6665, 0.6674, 0.0121], ["C", 0.8365, 0.0005, 0.0129], ["C", 0.6658, 0.1665, 0.013], ["C", 0.8321, 0.5017, 0.0135], ["C", 0.9987, 0.8352, 0.0132], ["C", 0.0002, 0.3365, 0.013], ["Si", 0.1667, 0.6669, 0.0521], ["Si", 0.3331, 0.9992, 0.051], ["Si", 0.1685, 0.1675, 0.0509], ["Si", 0.3344, 0.5003, 0.051], ["Si", 0.4991, 0.8321, 0.051], ["Si", 0.5, 0.3338, 0.0509], ["Si", 0.6659, 0.6661, 0.0512], ["Si", 0.8338, 0.9991, 0.0524], ["Si", 0.6654, 0.1663, 0.0524], ["Si", 0.8325, 0.5007, 0.0519], ["Si", 0.9999, 0.8339, 0.0518], ["Si", 0.0008, 0.3346, 0.0527], ["C", 0.1667, 0.5, 0.0646], ["C", 0.3333, 0.8333, 0.0646], ["C", 0.1667, 1.0, 0.0646], ["C", 0.3333, 0.3333, 0.0646], ["C", 0.5, 0.6667, 0.0646], ["C", 0.5, 0.1667, 0.0646], ["C", 0.6667, 0.5, 0.0646], ["C", 0.8333, 0.8333, 0.0646], ["C", 0.6667, 1.0, 0.0646], ["C", 0.8333, 0.3333, 0.0646], ["C", 0.0, 0.6667, 0.0646], ["C", 0.0, 0.1667, 0.0646], ["Si", 0.1667, 0.5, 0.1035], ["Si", 0.3333, 0.8333, 0.1035], ["Si", 0.1667, 1.0, 0.1035], ["Si", 0.3333, 0.3333, 0.1035], ["Si", 0.5, 0.6667, 0.1035], ["Si", 0.5, 0.1667, 0.1035], ["Si", 0.6667, 0.5, 0.1035], ["Si", 0.8333, 0.8333, 0.1035], ["Si", 0.6667, 1.0, 0.1035], ["Si", 0.8333, 0.3333, 0.1035], ["Si", 0.0, 0.6667, 0.1035], ["Si", 0.0, 0.1667, 0.1035], ["C", 0.1667, 0.6667, 0.1165], ["C", 0.3333, 0.0, 0.1165], ["C", 0.1667, 0.1667, 0.1165], ["C", 0.3333, 0.5, 0.1165], ["C", 0.5, 0.8333, 0.1165], ["C", 0.5, 0.3333, 0.1165], ["C", 0.6667, 0.6667, 0.1165], ["C", 0.8333, 0.0, 0.1165], ["C", 0.6667, 0.1667, 0.1165], ["C", 0.8333, 0.5, 0.1165], ["C", 0.0, 0.8333, 0.1165], ["C", 0.0, 0.3333, 0.1165], ["Si", 0.1667, 0.6667, 0.1553], ["Si", 0.3333, 0.0, 0.1553], ["Si", 0.1667, 0.1667, 0.1553], ["Si", 0.3333, 0.5, 0.1553], ["Si", 0.5, 0.8333, 0.1553], ["Si", 0.5, 0.3333, 0.1553], ["Si", 0.6667, 0.6667, 0.1553], ["Si", 0.8333, 0.0, 0.1553], ["Si", 0.6667, 0.1667, 0.1553], ["Si", 0.8333, 0.5, 0.1553], ["Si", 0.0, 0.8333, 0.1553], ["Si", 0.0, 0.3333, 0.1553], ["C", 1.0, 0.5, 0.1681], ["C", 0.1667, 0.8333, 0.1681], ["C", 0.0, 0.0, 0.1681], ["C", 0.1667, 0.3333, 0.1681], ["C", 0.3333, 0.6667, 0.1681], ["C", 0.3333, 0.1667, 0.1681], ["C", 0.5, 0.5, 0.1681], ["C", 0.6667, 0.8333, 0.1681], ["C", 0.5, 1.0, 0.1681], ["C", 0.6667, 0.3333, 0.1681], ["C", 0.8333, 0.6667, 0.1681], ["C", 0.8333, 0.1667, 0.1681], ["Si", 1.0, 0.5, 0.207], ["Si", 0.1667, 0.8333, 0.207], ["Si", 0.0, 0.0, 0.207], ["Si", 0.1667, 0.3333, 0.207], ["Si", 0.3333, 0.6667, 0.207], ["Si", 0.3333, 0.1667, 0.207], ["Si", 0.5, 0.5, 0.207], ["Si", 0.6667, 0.8333, 0.207], ["Si", 0.5, 1.0, 0.207], ["Si", 0.6667, 0.3333, 0.207], ["Si", 0.8333, 0.6667, 0.207], ["Si", 0.8333, 0.1667, 0.207], ["C", 0.1667, 0.6667, 0.22], ["C", 0.3333, 0.0, 0.22], ["C", 0.1667, 0.1667, 0.22], ["C", 0.3333, 0.5, 0.22], ["C", 0.5, 0.8333, 0.22], ["C", 0.5, 0.3333, 0.22], ["C", 0.6667, 0.6667, 0.22], ["C", 0.8333, 0.0, 0.22], ["C", 0.6667, 0.1667, 0.22], ["C", 0.8333, 0.5, 0.22], ["C", 0.0, 0.8333, 0.22], ["C", 0.0, 0.3333, 0.22], ["H", 0.1667, 0.6667, 0.242], ["H", 0.3333, 0.0, 0.242], ["H", 0.1667, 0.1667, 0.242], ["H", 0.3333, 0.5, 0.242], ["H", 0.5, 0.8333, 0.242], ["H", 0.5, 0.3333, 0.242], ["H", 0.6667, 0.6667, 0.242], ["H", 0.8333, 0.0, 0.242], ["H", 0.6667, 0.1667, 0.242], ["H", 0.8333, 0.5, 0.242], ["H", 0.0, 0.8333, 0.242], ["H", 0.0, 0.3333, 0.242], ["Sr", 0.649, 0.1815, 0.6256], ["Sr", 0.572, 0.2496, 0.8619], ["O", 0.7557, 0.4709, 0.8292], ["O", 0.0817, 0.4218, 0.6761], ["Sr", 0.2239, 0.1989, 0.8667], ["Sr", 0.1755, 0.8423, 0.7386], ["O", 0.672, 0.9632, 0.6621], ["O", 0.1334, 0.8046, 0.9673], ["Sr", 0.1982, 0.498, 0.8205], ["Sr", 0.3845, 0.1261, 0.7866], ["O", 0.7759, 0.2329, 0.832], ["O", 0.2648, 0.6904, 0.6915], ["Sr", 0.4878, 0.7783, 0.6243], ["O", 0.0726, 0.0838, 0.6636], ["Si", 0.9085, 0.8824, 0.8516], ["O", 0.0822, 0.9335, 0.7744], ["O", 0.5965, 0.8497, 0.7259], ["Si", 0.5154, 0.8542, 0.8868], ["Sr", 0.2817, 0.9098, 0.8579], ["O", 0.9031, 0.7885, 0.6596], ["O", 0.5025, 0.1796, 0.6697], ["O", 0.3387, 0.1267, 0.9004], ["O", 0.3489, 0.1399, 0.8344], ["Sr", 0.1092, 0.4569, 0.624], ["O", 0.6544, 0.611, 0.7678], ["O", 0.4491, 0.7053, 0.803], ["Sr", 0.6773, 0.9662, 0.8165], ["O", 0.007, 0.6591, 0.9216], ["O", 0.1437, 0.9111, 0.6906], ["O", 0.6855, 0.8478, 0.9662], ["O", 0.8393, 0.1749, 0.5993], ["Sr", 0.8166, 0.5887, 0.6158], ["O", 0.7195, 0.2408, 0.7058], ["Sr", 0.7445, 0.1756, 0.9406], ["O", 0.9038, 0.9313, 0.7045], ["O", 0.5029, 0.5016, 0.9648], ["Sr", 0.4712, 0.9482, 0.6937], ["O", 0.4664, 0.9538, 0.7904], ["O", 0.9644, 0.5943, 0.7332], ["O", 0.5296, 0.528, 0.5971], ["Sr", 0.127, 0.4781, 0.9294], ["O", 0.2781, 0.4598, 0.7141], ["Si", 0.4445, 0.5237, 0.8805], ["O", 0.7376, 0.311, 0.9002], ["Sr", 0.6533, 0.7494, 0.6863], ["O", 0.5184, 0.0077, 0.9653], ["Sr", 0.823, 0.1489, 0.8766], ["Sr", 0.8901, 0.158, 0.6885], ["Sr", 0.3251, 0.9474, 0.9346], ["O", 0.5973, 0.4118, 0.701], ["O", 0.1515, 0.347, 0.9666], ["O", 0.3453, 0.1703, 0.5978], ["Sr", 0.4928, 0.6872, 0.9383], ["O", 0.8498, 0.6668, 0.9658], ["O", 0.6409, 0.943, 0.9098], ["Si", 0.79, 0.3586, 0.8108], ["O", 0.5189, 0.7019, 0.8809], ["O", 0.9724, 0.1945, 0.9156], ["Sr", 0.8228, 0.8591, 0.7522], ["O", 0.1318, 0.7968, 0.5969], ["O", 0.3552, 0.4588, 0.8519], ["O", 0.5737, 0.4836, 0.8827], ["O", 0.9667, 0.5014, 0.5962], ["O", 0.4055, 0.0796, 0.735], ["Sr", 0.8412, 0.5905, 0.8811], ["Sr", 0.9962, 0.6092, 0.6851], ["O", 0.2137, 0.375, 0.7823], ["Sr", 0.3347, 0.2069, 0.7034], ["O", 0.3537, 0.8, 0.8986], ["O", 0.6869, 0.8305, 0.5974], ["O", 0.3456, 0.1634, 0.9647], ["Sr", 0.6364, 0.0765, 0.7515], ["O", 0.0194, 0.9832, 0.596], ["Si", 0.2529, 0.5312, 0.6861], ["O", 0.551, 0.9596, 0.8603], ["Si", 0.6514, 0.314, 0.6841], ["O", 0.3008, 0.6356, 0.5967], ["Si", 0.3539, 0.7825, 0.7944], ["O", 0.8298, 0.0608, 0.7747], ["O", 0.9927, 0.5186, 0.9671], ["Sr", 0.8707, 0.0072, 0.6254], ["O", 0.2335, 0.7495, 0.8185], ["Sr", 0.4351, 0.6096, 0.7523], ["O", 0.0106, 0.0067, 0.9656], ["O", 0.9548, 0.4564, 0.7982], ["Si", 0.0073, 0.9273, 0.6799], ["Sr", 0.8494, 0.9169, 0.9281], ["O", 0.1764, 0.3211, 0.5979], ["O", 0.4864, 0.9792, 0.5994], ["Sr", 0.3756, 0.3603, 0.6265], ["Sr", 0.1852, 0.1997, 0.9363], ["O", 0.793, 0.8051, 0.8263], ["Sr", 0.0539, 0.124, 0.7958], ["O", 0.3689, 0.5527, 0.6613], ["O", 0.6649, 0.3575, 0.5968], ["Sr", 0.1974, 0.9788, 0.6259], ["O", 0.6708, 0.2875, 0.7854], ["O", 0.6839, 0.3314, 0.9663], ["O", 0.3102, 0.6661, 0.9656], ["O", 0.8437, 0.8313, 0.8823], ["Sr", 0.0722, 0.4549, 0.7532], ["Sr", 0.9874, 0.7139, 0.8041], ["Sr", 0.717, 0.4515, 0.7455], ["O", 0.3364, 0.4542, 0.907], ["O", 0.0285, 0.8283, 0.849], ["O", 0.7709, 0.4089, 0.6603], ["Sr", 0.5399, 0.3498, 0.9313], ["Si", 0.9906, 0.6616, 0.9539], ["O", 0.9746, 0.0594, 0.8471], ["Sr", 0.5859, 0.5718, 0.8164], ["O", 0.2637, 0.702, 0.7665]]}, "definitions": "The barrier for holes is the channel's valence edge less the insulator's, and that for electrons is the insulator's conduction edge less the channel's. By our own rule, the glass's valence edge passes over one filled level for every 20 anions, which in oxides usually puts it 0.2 to 0.7 eV under the highest, and with nitrogen can put it further. Its conduction edge passes over up to as many empty levels that are spread over fewer than ten atoms.", "run_times": ["r²SCAN and HSE06 on the channel's crystal (8 atoms): 8 s on 16 vCPUs (Intel Xeon).", "melt, quench and vibrations of the glass with PET-MAD, 6 runs (99 atoms): 1,245 to 2,985 s each on 4 vCPUs (AMD EPYC).", "r²SCAN relaxation of the glass in the DFT code, 6 runs (99 atoms): 154 to 745 s each on 16 vCPUs (AMD EPYC, Intel Xeon).", "levels of the glass in the DFT code, once with HSE06 and twice with dielectric-dependent PBE0, 6 runs (99 atoms): 181 to 401 s each on 16 vCPUs (AMD EPYC, Intel Xeon).", "melt and quench of the insulator on the channel with PET-MAD, 10 runs (279 atoms): 828 to 8,291 s each on 16 vCPUs (AMD EPYC, Intel Xeon).", "r²SCAN relaxation of the stack in the DFT code, 10 runs (375 atoms): 219 to 902 s each on 16 vCPUs (AMD EPYC, Intel Xeon)."]}